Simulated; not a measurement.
{"formula": "Pd7SnTe2", "space_group": "I4/mmm", "property": "optical response and colour of a metal", "method": {"name": "r²SCAN", "program": "dft", "known_error": "In our tests on 21 metals, its reflectance near 633 nm missed the measured one by 4 percentage points in the median, but by 19 to 28 in copper, TiN and AuAl₂, and in an earlier test by 38 in VN."}, "notes": ["The spectrum is that of independent particles, without local fields or spin–orbit coupling. The free electrons' damping isn't calculated, but taken as 0.1 eV. The transitions between bands are smeared by 0.1 eV, and their lifetimes, which would smooth peaks and dips, are left out.", "A reflectance is a flat surface's at normal incidence, and the colour is that of its mirror reflection in daylight. They and ε are means over polarisations. The film is free-standing and has that mean ε, and the sunlight is AM1.5G. The sphere is far smaller than the wavelength, and a value for a range is a mean over photon energy.", "The lowest plasmon is taken as the first energy at which ε₁ rises through zero with an ε₂ under 2, or under 5 if that zero is sharp. The strongest peak of energy loss can lie far higher. Over 8 eV ε₁ often grazes zero, so the plasmon can be many eV wide, and another zero could have counted. Its energy hasn't been tested against measurement."], "values": {"unscreened_plasma_energy_of_free_electrons_eV": 4.34, "least_unscreened_plasma_energy_over_polarisations_eV": 3.7, "polarisation_of_plasmon_and_onset": "across c", "lowest_plasmon_eV": 15.01, "interband_onset_eV": null, "reflectance_percent": {"450 nm": 43, "550 nm": 52, "633 nm": 61, "650 nm": 62}, "permittivity_at_633_nm": {"ε1": -7.7, "ε2": 11}, "interband_ε2": {"0.5 eV": 95, "0.75 eV": 52, "1 eV": 36, "1.25 eV": 28, "1.5 eV": 19, "2 eV": 11, "3 eV": 8.8, "5 eV": 5.7}, "plasmonic_quality_−ε1/ε2_at_633_nm": 0.67, "colour_CIELAB": {"L*": 78, "a*": 5, "b*": 10, "C*": 11}, "sunlight_absorbed_by_an_opaque_piece_percent": 38, "daylight_through_a_10_nm_film_percent": 40, "width_of_hyperbolic_range_eV": 0.0, "absorption_of_a_small_sphere_in_water_um2_per_um3": {"400 to 700 nm": 26, "700 to 1350 nm": 5.4}, "mean_interband_ε2_from_800_to_2500_nm": 42}, "structure": {"cell": {"a": 4.204, "c": 20.814}, "sites": [["Pd", "2a", 0, 0, 0], ["Pd", "4d", 0, 0.5, 0.25], ["Pd", "8g", 0, 0.5, 0.0883], ["Sn", "2b", 0, 0, 0.5], ["Te", "4e", 0, 0, 0.1684]], "relaxed_in": "r²SCAN", "starting_structure": "a calculated one from the Alexandria database"}, "ground_state": {"method": "r²SCAN", "program": "dft", "energy_above_hull_meV_per_atom": 57, "magnetic_order": "none"}, "notes_on_the_results": {"notes": ["The free electrons' plasma energy is 4.34 eV (4.6 across c and 3.7 along c). The plasmon is given for light polarised across c, where the crystal conducts best. That polarisation's ε₁ first rises through zero at 2.47 eV, but with an ε₂ of 8.8 that is too damped to count as a plasmon. The lowest zero that is sharp, or has little loss, is the plasmon at 15.01 eV.", "For light polarised across c, the ε₂ of the transitions between bands is already over 1 at 0.3 eV, the lowest energy that is looked at, so no onset is given. A clear window, in which it stays under 1 just above the plasmon, is looked for only where the plasmon lies under 5 eV.", "At 633 nm, by axis, ε is −5.4 + 11i across c and −12 + 12i along c. Depending on the polarisation, it reflects 56% across c and 71% along c, a contrast of 15 points.", "The absorption of a small sphere of it in water has no strong, clear peak between 0.5 and 5 eV, but rises to 63 μm² per μm³ by 5 eV. The sphere's plasmon needs ε₁ near −3.5 and a small ε₂.", "From 6.00 eV to 6.80 eV, ε₁ is negative for one polarisation and positive for another, and that is the widest of several such stretches. But to count as hyperbolic it has to be larger in size than ε₂ in both, and no such range is 0.05 eV wide. Within that stretch it comes nearest at 6.29 eV, where ε is 0.93 + 5.4i across c and −0.93 + 5.4i along c."]}, "run_times": {"this_property": ["r²SCAN single point with independent-particle optics (10 atoms, 400 k-points, 200-point k-mesh for the optics, 179 bands, k·p interpolation between the k-points): 2.1 min on 4 vCPUs (AMD EPYC)."]}}